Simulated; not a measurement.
{"formula": "CdZn4S5", "space_group": "P3m1", "property": "Bader charges", "method": {"name": "r²SCAN, with Bader's analysis of the density", "program": "our DFT code", "known_error": "In our tests on over 100 crystals, our DFT code's and VASP's mean charges of an element differed by 0.01 e in the median, and by about 0.3 e at most, in perchlorates, where our DFT code's match a calculation with all the electrons."}, "notes": ["A Bader charge is not an oxidation state: in a salt it's usually smaller, and in an alloy it also counts how the atoms share the space.", "Our own script averages the atoms' charges, and gives any maximum of the density on a bond between two like atoms of a non-metal or metalloid to those atoms.", "The remaining notes are on the crystal's structure and ground state.", "The gap in r²SCAN is typically 20 to 30% too narrow, by our tests."], "structure": {"cell": {"a": 3.863, "c": 31.97}, "sites": [["Cd", "1a", 0, 0, 0], ["Cd", "1a", 0, 0, 0.2094], ["Zn", "1a", 0, 0, 0.4092], ["Zn", "1a", 0, 0, 0.6029], ["Zn", "1a", 0, 0, 0.7966], ["Zn", "1b", "1/3", "2/3", 0.1027], ["Zn", "1b", "1/3", "2/3", 0.3124], ["Zn", "1b", "1/3", "2/3", 0.5061], ["Zn", "1b", "1/3", "2/3", 0.6998], ["Zn", "1b", "1/3", "2/3", 0.8932], ["S", "1a", 0, 0, 0.0791], ["S", "1a", 0, 0, 0.2885], ["S", "1a", 0, 0, 0.4823], ["S", "1a", 0, 0, 0.676], ["S", "1a", 0, 0, 0.8697], ["S", "1b", "1/3", "2/3", 0.1754], ["S", "1b", "1/3", "2/3", 0.3854], ["S", "1b", "1/3", "2/3", 0.5791], ["S", "1b", "1/3", "2/3", 0.7728], ["S", "1b", "1/3", "2/3", 0.966]], "relaxed_in": "r²SCAN", "starting_structure": "a calculated one from the Materials Project"}, "values": {"mean_charges_e": {"Cd": 0.92, "Zn": 0.97, "S": -0.96}, "mean_basin_volumes_Å3": {"Cd": 19.4, "Zn": 13.3, "S": 26.8}}, "ground_state": {"method": "r²SCAN", "program": "our DFT code", "energy_above_hull_meV_per_atom": 23, "magnetic_order": "none"}, "run_times": {"this_property": ["Our DFT code, r²SCAN single point with Bader charges (20 atoms, 144 k-points): 57 s on 4 vCPUs (Intel Xeon)."]}}